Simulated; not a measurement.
{"material": "amorphous SiO₂/largely crystalline HfO₂ with an oxide layer of 50% Ce and 50% In", "family": "dipole layers between amorphous silica and largely crystalline hafnia", "design": {"dopant": "Ce", "codopant": "In", "share": 50}, "added_cations_1e14_per_cm2": {"Ce": 3.63, "In": 3.63}, "method": "Learned potentials made this structure. NEP89 quenched the two films, and PET-MAD relaxed them, and then, with every mass set to 25 u, melted the middle of the stack at 5000 K, held it at 3200 K for 4.5 ps, cooled it to 1400 K in 9 ps and then to 100 K, and relaxed it. r²SCAN at 500 eV (PAW, Γ point, dipole correction) then relaxed it for up to 12 steps, towards 0.12 eV/Å. Atoms tagged 0 stayed where the potentials put them, and those tagged 2 moved as one body. The undoped stacks' and crystalline oxides' values were calculated beforehand in the DFT code, with the same PAW files. A threshold shift is the vacuum step of a blank, which is the same stack with a layer of HfO₂, less this stack's.", "check_against_measurements": "This method missed its check: for six elements, differences between mean shifts were 0.32 V off, where 0.25 was allowed and predicting no change gives 0.44. That supports a large change's direction, and not its size. The other quantities are unchecked. No measured shift was compared for Ce. No measured shift was compared for In.", "limits": "There is no silicon channel, gate metal or fixed charge, and the layer was put at the interface by hand. The potentials have no explicit long-range electrostatics. PET-MAD's energies favour large dipoles more than r²SCAN's do, so it probably exaggerates differences between layers. The slab's free faces can set its gap. The melt's height is fixed by an assumed volume for each oxide, which the added thickness mostly repeats.", "note": "This is one small glass. Its step scatters from glass to glass by 0.6 to 1.2 V, depending on the layer, so only the mean of many is a prediction. A state's shares are as the DFT code divides it among the atoms, and another division would give other shares.", "zero_of_the_shifts": "The blank only adds HfO₂ to HfO₂, which should shift nothing, yet its vacuum step lies 0.26 ± 0.05 V from that of the stack with no layer, for an unknown cause. So the zero of these shifts is unsure by about that much, and those from the blank were mostly more negative than the measured ones.", "threshold_shift_of_all_cells_V": {"mean": -0.339, "standard_error": 0.061, "cells": 121, "mean_from_the_stack_with_no_layer": -0.083}, "r2SCAN": {"vacuum_step_hafnia_less_silica_eV": -1.946, "slab_gap_eV": 1.109, "highest_filled_state_shares": {"O": 0.93, "Si": 0.03, "Hf": 0.0, "Ce": 0.03, "In": 0.01}, "lowest_empty_state_shares": {"O": 0.04, "Si": 0.0, "Hf": 0.0, "Ce": 0.96, "In": 0.0}, "threshold_shift_V": 0.576, "largest_force_left_eV_per_angstrom": 0.564, "dopants": {"Ce": {"effective_coordination_number": 4.47, "oxygen_bond_angstrom": 2.208, "share_of_its_oxygens_on_Si": 0.6, "share_of_its_oxygens_on_Hf": 0.4}, "In": {"effective_coordination_number": 5.03, "oxygen_bond_angstrom": 2.146, "share_of_its_oxygens_on_Si": 0.39, "share_of_its_oxygens_on_Hf": 0.61}}, "Si_O_Si_bridges": 37, "oxygens_on_one_Si": 22, "O_O_bonds": 0}, "structure_from_the_learned_potentials": {"cell_angstrom": [10.5, 10.5, 29.0], "elements": "O O Si O O O O Si Si O O Si O O O Si O O Si Si Si O O Si O O O Si O O Si Si O O O O O Si Si O O O Si Si O O Si O O Si O O O O O O O O O Si O Si Si O O O O Si Si O O Si Hf O O O Hf Hf O O O Hf O Hf O Hf Hf O O Hf Hf O O O O Hf O O O O Hf Hf O Hf Hf O O O O O O O O O Hf Hf Hf Hf O O O O O Hf O O Hf O O O O Hf O O O Hf Hf O O O Hf O O O O O Ce O Ce O Ce Ce O O In O O O O O O In In In O O", "tags": "1000101110101100011011011111001100111011010100010001010111100101000010001122121211112122222221222112121221121122111212221221111111121222112212211111111111111111111111", "positions_angstrom": [[0.812, 5.91, 11.722], [0.514, 7.755, 7.886], [7.578, 5.099, 5.924], [5.448, 2.96, 7.278], [9.54, 1.745, 10.905], [6.96, 9.418, 5.707], [7.766, 3.995, 14.224], [2.058, 5.284, 10.881], [3.359, 0.119, 9.374], [1.35, 4.02, 5.34], [0.483, 3.674, 17.938], [0.034, 3.964, 6.324], [10.04, 9.748, 10.781], [9.832, 8.684, 15.508], [3.249, 5.728, 5.57], [6.077, 6.374, 8.178], [7.47, 6.648, 5.35], [9.81, 6.061, 9.543], [9.143, 0.408, 10.059], [3.808, 7.034, 6.334], [5.899, 4.502, 10.372], [7.626, 10.348, 10.239], [5.039, 7.69, 5.506], [9.608, 8.846, 12.086], [9.136, 7.419, 11.562], [5.702, 1.394, 10.726], [8.371, 9.363, 12.993], [6.311, 0.875, 14.979], [6.71, 7.757, 7.611], [0.316, 5.029, 7.516], [6.161, 0.266, 9.638], [9.759, 3.514, 16.842], [4.504, 6.445, 7.708], [2.979, 3.756, 7.411], [3.355, 5.742, 11.751], [2.312, 2.332, 16.262], [0.454, 8.771, 13.027], [4.164, 3.02, 8.235], [9.796, 6.023, 11.165], [8.571, 6.592, 14.078], [4.05, 3.232, 5.087], [1.937, 6.018, 9.395], [5.555, 2.891, 5.672], [8.383, 5.277, 14.991], [9.461, 0.794, 8.518], [3.743, 1.508, 8.644], [9.966, 0.881, 6.989], [4.792, 9.823, 9.61], [0.534, 10.145, 6.676], [2.902, 4.169, 5.82], [2.411, 9.718, 8.416], [6.132, 6.007, 9.748], [6.595, 4.036, 5.16], [7.194, 3.56, 10.379], [0.008, 2.388, 6.712], [5.629, 4.66, 12.006], [9.011, 4.786, 11.814], [4.84, 6.709, 13.797], [2.015, 8.344, 15.194], [0.559, 6.25, 8.527], [9.084, 4.483, 5.759], [4.447, 5.391, 12.91], [1.488, 8.949, 7.33], [4.629, 3.864, 9.557], [8.576, 0.774, 6.179], [6.12, 1.372, 5.497], [6.996, 5.216, 7.46], [7.029, 0.372, 6.433], [0.665, 8.973, 14.609], [2.605, 8.134, 6.444], [6.599, 0.377, 8.057], [6.583, 7.89, 5.987], [1.845, 1.99, 18.434], [2.915, 9.08, 20.275], [6.488, 5.539, 23.904], [1.569, 0.291, 22.098], [4.442, 3.881, 19.834], [2.68, 9.038, 22.38], [7.458, 5.864, 16.181], [9.346, 3.79, 21.9], [4.959, 5.442, 16.519], [4.192, 7.365, 19.742], [7.727, 9.131, 16.675], [9.545, 3.791, 19.78], [4.046, 2.041, 23.869], [1.141, 1.952, 14.631], [0.094, 0.288, 23.486], [4.099, 0.292, 21.904], [9.294, 2.041, 23.86], [2.683, 2.041, 22.389], [7.93, 5.539, 22.377], [9.293, 5.544, 23.856], [6.49, 9.034, 23.905], [5.47, 2.078, 19.993], [1.237, 2.039, 23.913], [5.345, 0.286, 23.49], [4.096, 3.788, 21.905], [7.912, 7.177, 18.51], [2.929, 2.024, 20.236], [6.815, 3.787, 22.098], [9.309, 0.038, 16.327], [5.343, 7.286, 23.483], [5.749, 9.831, 14.891], [5.344, 3.787, 23.49], [7.932, 2.038, 22.382], [2.752, 7.412, 18.143], [2.939, 5.533, 20.214], [1.566, 3.789, 22.099], [5.877, 3.793, 18.21], [3.056, 0.349, 18.26], [9.344, 7.288, 21.893], [6.816, 0.288, 22.095], [0.113, 5.692, 19.406], [3.166, 3.663, 18.279], [6.824, 2.01, 18.438], [0.091, 3.789, 23.488], [6.875, 9.026, 18.527], [2.68, 5.541, 22.383], [1.236, 5.542, 23.907], [9.348, 0.293, 21.898], [8.268, 5.349, 20.3], [4.094, 7.286, 21.899], [6.489, 2.035, 23.909], [4.362, 0.282, 19.827], [0.257, 2.024, 19.855], [7.952, 0.698, 15.03], [9.626, 0.288, 19.732], [0.629, 0.095, 14.969], [3.95, 4.299, 14.035], [5.422, 5.712, 19.761], [5.816, 0.255, 18.354], [0.091, 7.288, 23.48], [0.427, 0.284, 17.921], [1.563, 7.289, 22.088], [4.046, 9.037, 23.855], [7.93, 9.038, 22.375], [6.468, 5.796, 17.896], [8.18, 2.12, 20.172], [6.814, 7.288, 22.088], [1.238, 9.036, 23.905], [9.341, 7.18, 19.841], [9.295, 9.04, 23.85], [4.044, 5.542, 23.86], [10.431, 2.604, 13.232], [5.951, 1.87, 16.271], [5.811, 1.671, 13.626], [7.457, 8.343, 14.633], [5.418, 8.965, 20.063], [8.04, 3.07, 12.304], [0.029, 8.837, 19.56], [3.653, 7.012, 15.719], [4.194, 3.516, 16.034], [9.736, 4.731, 15.799], [8.51, 3.49, 17.926], [1.751, 9.19, 18.457], [5.422, 7.603, 17.898], [2.404, 5.442, 16.236], [2.699, 0.574, 10.812], [1.964, 3.684, 10.719], [8.148, 9.178, 20.204], [8.378, 0.522, 18.161], [1.846, 5.436, 18.274], [4.307, 1.318, 12.217], [1.089, 2.054, 11.51], [9.982, 2.115, 16.094], [2.546, 1.693, 13.224]]}, "structure_after_r2SCAN": {"cell_angstrom": [10.5, 10.5, 29.0], "elements": "O O Si O O O O Si Si O O Si O O O Si O O Si Si Si O O Si O O O Si O O Si Si O O O O O Si Si O O O Si Si O O Si O O Si O O O O O O O O O Si O Si Si O O O O Si Si O O Si Hf O O O Hf Hf O O O Hf O Hf O Hf Hf O O Hf Hf O O O O Hf O O O O Hf Hf O Hf Hf O O O O O O O O O Hf Hf Hf Hf O O O O O Hf O O Hf O O O O Hf O O O Hf Hf O O O Hf O O O O O Ce O Ce O Ce Ce O O In O O O O O O In In In O O", "tags": "1000101110101100011011011111001100111011010100010001010111100101000010001122121211112122222221222112121221121122111212221221111111121222112212211111111111111111111111", "positions_angstrom": [[0.706, 5.931, 11.691], [0.514, 7.755, 7.886], [7.578, 5.099, 5.924], [5.448, 2.96, 7.278], [9.511, 1.821, 10.822], [6.96, 9.418, 5.707], [7.456, 4.168, 14.08], [2.007, 5.405, 10.866], [3.377, 0.1, 9.342], [1.35, 4.02, 5.34], [0.106, 3.882, 17.564], [0.034, 3.964, 6.324], [10.1, 9.878, 10.891], [9.58, 8.921, 15.653], [3.249, 5.728, 5.57], [6.077, 6.374, 8.178], [7.47, 6.648, 5.35], [9.783, 6.058, 9.504], [9.156, 0.429, 10.056], [3.808, 7.034, 6.334], [5.831, 4.554, 10.364], [7.654, 10.335, 10.228], [5.039, 7.69, 5.506], [9.569, 8.908, 12.106], [9.106, 7.562, 11.414], [5.701, 1.304, 10.794], [8.311, 9.514, 12.931], [5.979, 1.28, 14.578], [6.71, 7.757, 7.611], [0.316, 5.029, 7.516], [6.171, 0.242, 9.638], [9.365, 3.782, 16.481], [4.504, 6.445, 7.708], [2.979, 3.756, 7.411], [3.265, 6.093, 11.627], [2.079, 2.558, 15.9], [0.304, 8.629, 13.171], [4.164, 3.02, 8.235], [9.696, 6.107, 11.114], [8.13, 6.852, 13.836], [4.05, 3.232, 5.087], [1.927, 6.071, 9.373], [5.555, 2.891, 5.672], [7.924, 5.546, 14.751], [9.461, 0.794, 8.518], [3.743, 1.508, 8.644], [9.966, 0.881, 6.989], [4.801, 9.799, 9.573], [0.534, 10.145, 6.676], [2.902, 4.169, 5.82], [2.411, 9.718, 8.416], [6.128, 6.04, 9.746], [6.595, 4.036, 5.16], [7.07, 3.546, 10.407], [0.008, 2.388, 6.712], [5.48, 4.848, 11.952], [8.777, 4.992, 11.769], [4.877, 7.119, 13.502], [1.709, 8.887, 15.51], [0.559, 6.25, 8.527], [9.084, 4.483, 5.759], [4.391, 5.753, 12.734], [1.488, 8.949, 7.33], [4.588, 3.884, 9.551], [8.576, 0.774, 6.179], [6.12, 1.372, 5.497], [6.996, 5.216, 7.46], [7.029, 0.372, 6.433], [0.348, 9.187, 14.685], [2.605, 8.134, 6.444], [6.599, 0.377, 8.057], [6.583, 7.89, 5.987], [1.45, 2.174, 18.053], [2.507, 9.279, 19.803], [6.066, 5.733, 23.463], [1.147, 0.485, 21.657], [4.048, 4.081, 19.423], [2.258, 9.232, 21.939], [6.776, 6.035, 15.774], [8.924, 3.983, 21.459], [4.305, 5.638, 16.523], [3.782, 7.595, 19.33], [7.086, 9.52, 16.066], [9.156, 4.001, 19.379], [3.624, 2.235, 23.428], [0.851, 2.127, 14.385], [-0.328, 0.482, 23.045], [3.677, 0.486, 21.463], [8.872, 2.235, 23.419], [2.261, 2.235, 21.948], [7.508, 5.732, 21.936], [8.871, 5.738, 23.415], [6.067, 9.228, 23.464], [5.046, 2.273, 19.621], [0.815, 2.233, 23.472], [4.922, 0.479, 23.048], [3.674, 3.982, 21.464], [7.614, 7.438, 17.968], [2.512, 2.209, 19.812], [6.393, 3.98, 21.657], [8.799, 0.325, 15.88], [4.921, 7.48, 23.042], [5.36, 10.335, 14.047], [4.922, 3.981, 23.049], [7.51, 2.232, 21.941], [2.391, 7.539, 17.768], [2.53, 5.699, 19.802], [1.144, 3.983, 21.658], [5.521, 3.976, 17.83], [2.671, 0.552, 17.813], [8.922, 7.482, 21.452], [6.394, 0.481, 21.654], [-0.286, 5.876, 19.06], [2.788, 3.846, 17.863], [6.449, 2.192, 18.138], [-0.331, 3.983, 23.047], [6.485, 9.24, 18.078], [2.258, 5.734, 21.942], [0.814, 5.735, 23.466], [8.926, 0.486, 21.457], [7.803, 5.566, 19.797], [3.672, 7.48, 21.458], [6.067, 2.229, 23.468], [3.935, 0.447, 19.401], [-0.153, 2.224, 19.465], [7.6, 1.203, 14.473], [9.29, 0.451, 19.292], [0.097, 0.319, 14.549], [3.692, 4.936, 13.974], [5.01, 5.918, 19.415], [5.427, 0.453, 17.998], [-0.331, 7.482, 23.039], [0.044, 0.583, 17.487], [1.141, 7.483, 21.647], [3.624, 9.231, 23.414], [7.508, 9.232, 21.934], [6.113, 6.015, 17.651], [7.783, 2.302, 19.776], [6.392, 7.482, 21.646], [0.816, 9.23, 23.464], [8.976, 7.423, 19.386], [8.873, 9.233, 23.409], [3.622, 5.735, 23.419], [10.336, 3.011, 12.978], [5.665, 2.018, 16.045], [5.217, 2.391, 13.609], [6.812, 8.498, 14.111], [5.052, 9.161, 19.652], [8.05, 3.136, 12.271], [-0.308, 9.022, 19.003], [3.18, 7.045, 15.403], [4.024, 3.627, 15.718], [9.273, 5.148, 15.64], [8.121, 3.658, 17.554], [1.365, 9.368, 17.72], [5.081, 7.817, 17.523], [1.733, 5.768, 15.807], [2.661, 0.566, 10.746], [2.065, 3.802, 10.783], [7.792, 9.351, 19.763], [7.988, 0.672, 17.753], [1.452, 5.614, 17.91], [4.137, 1.308, 12.137], [1.039, 2.167, 11.327], [9.619, 2.42, 15.68], [2.303, 1.751, 13.069]]}, "run_times": ["melt and quench of 2 cells with the learned potential PET-MAD, 64 runs (166 atoms): 2,064 to 6,425 s each on 4 vCPUs (AMD EPYC, Intel Xeon).", "r²SCAN relaxation, 127 runs (166 atoms): 439 to 4,465 s each on 16 vCPUs (AMD EPYC, Intel Xeon).", "HSE06 single point, 4 runs (166 atoms): 802 to 1,595 s each on 16 vCPUs (AMD EPYC, Intel Xeon).", "r²SCAN relaxation, with no result as it passed its time limit: 21,604 s on 16 vCPUs (AMD EPYC)."]}